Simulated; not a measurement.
{"formula": "AgIn", "space_group": "P2_1/m", "property": "optical response and colour of a metal", "method": {"name": "r²SCAN", "program": "dft", "known_error": "In our tests on 21 metals, its reflectance near 633 nm missed the measured one by 4 percentage points in the median, but by 19 to 28 in copper, TiN and AuAl₂, and in an earlier test by 38 in VN."}, "notes": ["The spectrum is that of independent particles, without local fields or spin–orbit coupling. The free electrons' damping isn't calculated, but taken as 0.1 eV. The transitions between bands are smeared by 0.1 eV, and their lifetimes, which would smooth peaks and dips, are left out.", "A reflectance is a flat surface's at normal incidence, and the colour is that of its mirror reflection in daylight. They and ε are means over polarisations. The film is free-standing and has that mean ε, and the sunlight is AM1.5G. The sphere is far smaller than the wavelength, and a value for a range is a mean over photon energy.", "r²SCAN puts the filled d bands of Ag too high, so any transitions from them begin too low, in a true metal by some tenths of an eV.", "The lowest plasmon is taken as the first energy at which ε₁ rises through zero with an ε₂ under 2, or under 5 if that zero is sharp. The strongest peak of energy loss can lie far higher. Over 8 eV ε₁ often grazes zero, so the plasmon can be many eV wide, and another zero could have counted. Its energy hasn't been tested against measurement."], "structure": {"cell": {"a": 3.407, "b": 4.583, "c": 5.513, "beta": 103.31}, "sites": [["Ag", "2e", 0.0821, 0.25, 0.1567], ["In", "2e", 0.3824, 0.25, 0.6876]], "relaxed_in": "r²SCAN", "starting_structure": "a calculated one from the Alexandria database"}, "values": {"unscreened_plasma_energy_of_free_electrons_eV": 7.54, "least_unscreened_plasma_energy_over_polarisations_eV": 6.68, "polarisation_of_plasmon_and_onset": "in the direction in which the crystal conducts best", "lowest_plasmon_eV": 10.07, "interband_onset_eV": null, "reflectance_percent": {"450 nm": 81, "550 nm": 78, "633 nm": 79, "650 nm": 79}, "permittivity_at_633_nm": {"ε1": -24, "ε2": 21}, "interband_ε2": {"0.5 eV": 76, "0.75 eV": 73, "1 eV": 53, "1.25 eV": 38, "1.5 eV": 28, "2 eV": 19, "3 eV": 6.5, "5 eV": 2.3}, "plasmonic_quality_−ε1/ε2_at_633_nm": 1.1, "colour_CIELAB": {"L*": 91, "a*": 1, "b*": -2, "C*": 2}, "sunlight_absorbed_by_an_opaque_piece_percent": 19, "daylight_through_a_10_nm_film_percent": 17, "width_of_hyperbolic_range_eV": 0.0, "absorption_of_a_small_sphere_in_water_um2_per_um3": {"400 to 700 nm": 8.3, "700 to 1350 nm": 2.2}, "mean_interband_ε2_from_800_to_2500_nm": 53}, "ground_state": {"method": "r²SCAN", "program": "dft", "energy_above_hull_meV_per_atom": 41, "magnetic_order": "none"}, "notes_on_the_results": {"notes": ["The free electrons' plasma energy is 7.54 eV (8.0 at 17° from a, 7.9 along b and 6.7 at 30° from c). The plasmon is given for light polarised in the direction in which the crystal conducts best. With the transitions between bands, the lowest plasmon lies at 10.07 eV, where that polarisation's ε₁ rises through zero and ε₂, with the free electrons' part, is 1.2.", "Up to 8 eV, the mean ε₂ of the transitions between bands has a local peak of 76 at 0.5 eV. For light polarised in the direction in which the crystal conducts best, the ε₂ of the transitions between bands is already over 1 at 0.3 eV, the lowest energy that is looked at, so no onset is given. A clear window, in which it stays under 1 just above the plasmon, is looked for only where the plasmon lies under 5 eV.", "At 633 nm, by axis, ε is −32 + 13i at 20° from a, −20 + 30i at 33° from c and −19 + 19i along b. Depending on the polarisation, the reflectance runs from 73 to 88%, a contrast of 15 points.", "Between 0.5 and 5 eV, a small sphere of it in water absorbs with its most prominent peak at 4.97 eV, where its cross-section for each volume is 230 μm² per μm³ and ε is −3.2 + 1.8i for the polarisation that absorbs most. The sphere's plasmon needs ε₁ near −3.5 and a small ε₂.", "The remaining notes are on the crystal's structure and ground state.", "Another structure of this formula, one from Alexandria in space group Pnma, lies 6 meV per atom below the crystal."]}, "run_times": {"this_property": ["r²SCAN single point with independent-particle optics (4 atoms, 728 k-points, 364-point k-mesh for the optics, 59 bands, k·p interpolation between the k-points): 44 s on 4 vCPUs (AMD EPYC)."]}}